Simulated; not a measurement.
{"formula": "C18H16N4O2S", "space_group": "P1", "property": "spin–orbit splittings at the band edges", "method": {"name": "r²SCAN with spin–orbit coupling", "program": "dft", "known_error": "In our tests on 11 semiconductors with no atom heavier than tellurium, r²SCAN's split-off energies were typically 5% under the measured ones (in Carrier and Wei, arXiv:cond-mat/0403409), while its gaps are usually too narrow, and its spin splittings have had only one test against measurement (Sakano et al., arXiv:1205.3005)."}, "notes": ["The bands, and so the gap, were made self-consistent with spin–orbit coupling, with no atom moved.", "Coordinates of k are in the reciprocal axes of the conventional cell.", "The remaining notes are on the crystal's structure and ground state.", "In a crystal of molecules, the gap in r²SCAN+rVV10 was typically 35 to 45% narrower than by G₀W₀ in our tests."], "values": {"r²SCAN_gap_without_the_coupling_eV": 3.04, "r²SCAN_gap_with_the_coupling_eV": 3.04, "valence_top_at": "near k = (0.51, −0.42, 0.41)", "conduction_bottom_at": "near k = (−0.29, 0.17, 0.12)", "valence_spin_splitting_meV": 0, "valence_spin_splitting_coefficient_α_eV_Å": "under 0.05", "conduction_spin_splitting_meV": 1}, "structure": {"cell": {"a": 5.96, "b": 7.157, "c": 9.693, "alpha": 101.92, "beta": 92.56, "gamma": 108.37}, "sites": [["C", "1a", 0, 0, 0], ["C", "1a", 0.0085, 0.4557, 0.2708], ["C", "1a", 0.1111, 0.97, 0.2686], ["C", "1a", 0.1319, 0.5272, 0.0157], ["C", "1a", 0.1863, 0.9711, 0.4194], ["C", "1a", 0.2111, 0.5809, 0.6529], ["C", "1a", 0.2435, 0.5195, 0.242], ["C", "1a", 0.2816, 0.0293, 0.1783], ["C", "1a", 0.281, 0.7898, 0.7149], ["C", "1a", 0.3963, 0.524, 0.5995], ["C", "1a", 0.4039, 0.3268, 0.5205], ["C", "1a", 0.5169, 0.8899, 0.7066], ["C", "1a", 0.6592, 0.1058, 0.7558], ["C", "1a", 0.7027, 0.4309, 0.9132], ["C", "1a", 0.816, 0.9326, 0.0793], ["C", "1a", 0.8301, 0.4291, 0.1645], ["C", "1a", 0.873, 0.9181, 0.2162], ["C", "1a", 0.8912, 0.4635, 0.0327], ["H", "1a", 0.0325, 0.4757, 0.6466], ["H", "1a", 0.0546, 0.8524, 0.4555], ["H", "1a", 0.0733, 0.1746, 0.5721], ["H", "1a", 0.1865, 0.5561, 0.9144], ["H", "1a", 0.162, 0.8655, 0.761], ["H", "1a", 0.3568, 0.9448, 0.4268], ["H", "1a", 0.3887, 0.5421, 0.3224], ["H", "1a", 0.4684, 0.0671, 0.2155], ["H", "1a", 0.4424, 0.1466, 0.9112], ["H", "1a", 0.574, 0.5021, 0.9533], ["H", "1a", 0.6323, 0.892, 0.0349], ["H", "1a", 0.6449, 0.3828, 0.1836], ["H", "1a", 0.7332, 0.8658, 0.2813], ["H", "1a", 0.7826, 0.4972, 0.828], ["H", "1a", 0.9637, 0.0201, 0.8943], ["H", "1a", 0.964, 0.4278, 0.3734], ["O", "1a", 0.5796, 0.3175, 0.4599], ["O", "1a", 0.8498, 0.1765, 0.7079], ["N", "1a", 0.2103, 0.164, 0.5153], ["N", "1a", 0.2295, 0.0455, 0.0468], ["N", "1a", 0.3063, 0.5567, 0.1174], ["N", "1a", 0.5718, 0.2168, 0.8541], ["S", "1a", 0.6531, 0.7279, 0.6205]], "relaxed_in": "r²SCAN+rVV10", "starting_structure": "a measured one from the Crystallography Open Database"}, "ground_state": {"method": "r²SCAN+rVV10", "program": "dft", "energy_above_hull_meV_per_atom": 208, "magnetic_order": "none"}, "notes_on_the_results": {"notes": ["Without the coupling, neither edge is a threefold level that lies clear of the other bands, so no split-off energy is given.", "Spins at the valence edge: the band's two branches lie within 1 meV of each other. Near the zone-boundary point k = (0.5, −0.5, 0.5) they have no splitting that is linear in k, or one with a coefficient under 0.05 eV Å.", "Spins at the conduction edge: the band's two branches lie within 1 meV of each other. The edge is a valley away from the k-points at which time reversal makes them meet, so it has no linear coefficient."]}, "run_times": {"this_property": ["r²SCAN single point, 2 runs (41 atoms): 7 s (24 k-points) and 22 s (120 k-points) on 16 vCPUs (AMD EPYC).", "r²SCAN single point with band energies, 2 runs (41 atoms, 24 k-points): 17 s (bands at 47 k-points) and 23 s (bands at 104 k-points) on 16 vCPUs (AMD EPYC).", "r²SCAN+SOC single point with band energies (41 atoms, 24 k-points, with a search for the band edges over many further k-points): 93 s on 16 vCPUs (AMD EPYC).", "Together these used 43 vCPU-minutes."]}}